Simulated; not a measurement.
{"formula": "Zn4Te3Se", "space_group": "P-43m", "property": "surface energy and band edges", "of": {"face": "(3 3 1)", "terminations": ["Zn, with Zn (out of 3 Zn) at 0.15 Å, 2 Te (out of Te3Se) at 0.43 Å and Zn at 1.37 Å beneath it as cut", "TeSe (out of Te3Se), with 2 Zn (out of 3 Zn) at 0.33 Å and Te3Se at 1.37 Å beneath it as cut"]}, "method": {"name": "r²SCAN+rVV10 on a slab", "program": "dft"}, "notes": ["The cut isn't flat, but goes round some atoms.", "The cut breaks 5.8 Zn–Te (2.62 Å) and 1.9 Zn–Se (2.49 Å) bonds per nm², for the two new faces together.", "The slab's two sides differ, so its energy and stress are their means, and any pair of numbers is in the order of the terminations.", "The slab is bare and stoichiometric. A learned potential (PET-OMat) chose its cut.", "The values leave out spin–orbit coupling.", "The remaining notes are on the crystal's structure and ground state.", "The gap in r²SCAN+rVV10 is typically 20 to 30% too narrow, by our tests.", "With spin–orbit coupling a gap in r²SCAN+rVV10 is usually too narrow, so it needn't be nearer the real one than the gap without."], "caution": "Some of these results are doubtful; see the notes after them.", "structure": {"cell": {"a": 5.974}, "sites": [["Zn", "4e", 0.2406, 0.2406, 0.2406], ["Te", "3c", 0, 0.5, 0.5], ["Se", "1a", 0, 0, 0]], "relaxed_in": "r²SCAN+rVV10", "starting_structure": "an ordered model of a disordered alloy, made by putting other elements into a structure from the Materials Project or the Crystallography Open Database and relaxing it with the learned potential PET-OMat", "slab": {"atoms": 96, "thickness_A": 16.4, "surface_cell": {"a": 8.45, "b": 18.89, "gamma": 77.1}}}, "values": {"mean_surface_energy_J_per_m2": null, "ionisation_energy_eV": null, "electron_affinity_eV": null}, "ground_state": {"method": "r²SCAN+rVV10", "program": "dft", "energy_above_hull_meV_per_atom": 18, "magnetic_order": "none"}, "notes_on_the_results": {"notes": ["As cut, the slab seems to have an electric field inside, from a polar cut or from charge that passes between its sides, and it wasn't relaxed. Another termination of this face needn't have one. Such a field tilts a slab's levels, and makes its energy depend on its thickness. So its figures are unreliable, and none is given as a value."], "on_the_method": {"known_error": "None applies, since it gives no value."}}, "run_times": {"this_property": ["The learned potential PET-OMat, first guess at the structure, which DFT may not use (8 atoms): 9 s on 4 vCPUs (Intel Xeon).", "The learned potential PET-OMat, screening and relaxations of candidate slabs, 4 runs (at most 128 atoms): from 57 s (1 face) to 2.3 min (9 faces) on 16 vCPUs, summing to 5.9 min.", "r²SCAN+rVV10 single point, 12 runs: from 6 s (8 atoms, 80 k-points) to 2.6 min (8 atoms, 1,134 k-points) on 4 vCPUs, summing to 10 min.", "r²SCAN+rVV10 single point, 9 runs: from 20 s (32 atoms, 16 k-points, cell with vacuum) to 14 min (96 atoms, 21 k-points, cell with vacuum) on 16 vCPUs, summing to 32 min.", "r²SCAN+rVV10 relaxation in a fixed cell, 3 runs (cell with vacuum): from 44 s (24 atoms, 6 k-points, 4 steps) to 2.9 min (24 atoms, 9 k-points, 5 steps) on 4 vCPUs, summing to 4.8 min.", "r²SCAN+rVV10 relaxation in a fixed cell (32 atoms, 9 k-points, cell with vacuum, 4 steps): 22 s on 16 vCPUs (AMD EPYC).", "r²SCAN+rVV10 single point with band energies, 2 runs (cell with vacuum): 64 s (32 atoms, 16 k-points, bands at 24 k-points) and 71 s (40 atoms, 12 k-points, bands at 22 k-points) on 16 vCPUs (AMD EPYC).", "r²SCAN+rVV10 single point with band energies, 2 runs (8 atoms, bands at 1 k-point): 5 s (32 k-points) and 8 s (54 k-points) on 4 vCPUs (AMD EPYC).", "HSE06 single point with band energies (8 atoms, 54 k-points, bands at 1 k-point): 21 s on 16 vCPUs (AMD EPYC).", "HSE06 single point, 2 runs (24 atoms, cell with vacuum): 8.2 min (9 k-points) and 8.3 min (6 k-points) on 16 vCPUs (AMD EPYC).", "Together these used 16 vCPU-hours.", "These runs were for 6 cuts of its faces together."]}}